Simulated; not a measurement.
{"formula": "SnS2", "space_group": "R-3m", "property": "lattice thermal conductivity", "of": {"temperature_K": 600}, "method": {"name": "the phonons' Boltzmann equation with three-phonon, four-phonon and isotope scattering, and wave-like tunnelling between branches, on forces from r²SCAN+rVV10", "program": "The DFT code, phono3py 4.13 and FourPhonon 1.3, with our own scripts for the force constants", "known_error": "In our test of r²SCAN+rVV10 near 300 K on 14 crystals of layers or chains, and none of molecules, it was typically a factor of 1.4 from the measured value, and mostly too high."}, "notes": ["The conductivity is a mean over directions, for the perfect lattice as it is at 0 K, whether or not that survives to this temperature.", "The force constants were fitted to the forces in 100 randomly displaced supercells, with Born charges found by perturbation theory with r²SCAN.", "The strongest bonds set the cubic forces' share, which says little of a loosely held atom.", "The carriers' medians are weighted by the heat that each mode carries, and that of the free path needn't be the product of the other two. These medians follow whichever modes still carry the heat, so more scattering can raise them.", "Branches are counted from the lowest at each wavevector.", "The phonons' mesh has 1,089 wavevectors, and a listed mode's share of the heat is that of all its equivalent wavevectors together. The modes nearest Γ also stand for the longer waves that the mesh misses, so their shares, and those of the lowest frequencies, depend on the mesh.", "Tunnelling between branches is in the conductivity, and is left out of the shares of the heat and of the medians. Tunnelling isn't calculated again for any figure in grains, with one isotope or without four-phonon scattering.", "The grains' walls are taken to scatter every phonon.", "Wavevectors q are in the reciprocal axes of the conventional cell.", "The values leave out spin–orbit coupling.", "The remaining notes are on the crystal's structure and ground state.", "The gap in r²SCAN+rVV10 is typically 20 to 30% too narrow, by our tests."], "caution": "Some of these results are doubtful; see the notes after them.", "values": {"conductivity_W_per_m_K": 4.8, "conductivity_by_axis_W_per_m_K": null, "isotopically_pure_conductivity_W_per_m_K": 4.9, "conductivity_in_100_nm_grains_W_per_m_K": 3.7, "lattice_thermal_diffusivity_mm2_per_s": 2.8, "isochoric_heat_capacity_MJ_per_m3_K": 1.75, "heat_carriers": {"median_free_path_nm": 21, "median_speed_km_per_s": 3.1, "median_lifetime_ps": 6.4, "percent_of_heat_capacity_that_carries_half_the_heat": 2.6}, "frequency_below_which_heat_is_carried_cm-1": {"50%": 57, "90%": 137}, "percent_of_heat_by_frequency_cm-1": {"0 to 60": 57, "60 to 80": 5, "80 to 100": 14, "100 to 120": 7, "120 to 140": 8, "140 to 160": 3, "160 to 180": 1, "180 to 200": 0, "over 200": 5}, "percent_of_heat_by_branch": {"1": 9, "2": 8, "3": 5, "4": 9, "5": 8, "6": 7, "7 to 27": 53}, "modes_that_carry_the_most_heat": [{"branch": 7, "at": "q = (1/11, 0, 0)", "equivalent_wavevectors": 6, "frequency_cm-1": 52, "speed_km_per_s": 5.3, "lifetime_ps": 14, "percent_of_heat": 2.1}, {"branch": 7, "at": "q = (0, 1/11, 1/3)", "equivalent_wavevectors": 6, "frequency_cm-1": 52, "speed_km_per_s": 5.2, "lifetime_ps": 14, "percent_of_heat": 2.0}, {"branch": 7, "at": "q = (1/11, 0, 1/3)", "equivalent_wavevectors": 6, "frequency_cm-1": 52, "speed_km_per_s": 5.3, "lifetime_ps": 13, "percent_of_heat": 1.9}, {"branch": 7, "at": "q = (0, 1/11, 2/3)", "equivalent_wavevectors": 6, "frequency_cm-1": 53, "speed_km_per_s": 5.2, "lifetime_ps": 13, "percent_of_heat": 1.6}, {"branch": 7, "at": "q = (1/11, 0, 2/3)", "equivalent_wavevectors": 6, "frequency_cm-1": 52, "speed_km_per_s": 5.2, "lifetime_ps": 13, "percent_of_heat": 1.6}, {"branch": 7, "at": "q = (1/11, 0, 1)", "equivalent_wavevectors": 6, "frequency_cm-1": 52, "speed_km_per_s": 5.2, "lifetime_ps": 12, "percent_of_heat": 1.3}, {"branch": 7, "at": "q = (0, 1/11, 1)", "equivalent_wavevectors": 6, "frequency_cm-1": 53, "speed_km_per_s": 5.1, "lifetime_ps": 12, "percent_of_heat": 1.2}, {"branch": 8, "at": "q = (0, 1/11, 4/3)", "equivalent_wavevectors": 6, "frequency_cm-1": 54, "speed_km_per_s": 5.0, "lifetime_ps": 13, "percent_of_heat": 1.1}], "heat_capacity_weighted_anharmonic_linewidth_percent_of_frequency": 4.1, "cubic_forces_at_classical_thermal_displacements_percent_of_harmonic": 22, "four_phonon_percent_of_heat_carrying_phonons_scattering": 8, "tunnelling_percent_of_conductivity": 3}, "structure": {"cell": {"a": 3.661, "c": 53.699}, "sites": [["Sn", "3a", 0, 0, 0], ["Sn", "6c", 0, 0, 0.4445], ["S", "6c", 0, 0, 0.1385], ["S", "6c", 0, 0, 0.2494], ["S", "6c", 0, 0, 0.3606]], "relaxed_in": "r²SCAN+rVV10", "starting_structure": "a calculated one from the Materials Cloud three-dimensional crystals database, as copied in the data set Massive Atomic Diversity"}, "ground_state": {"method": "r²SCAN+rVV10", "program": "dft", "energy_above_hull_meV_per_atom": 0, "magnetic_order": "none"}, "notes_on_the_results": {"notes": ["The values by direction aren't settled, since the mesh of phonons is too coarse for them.", "The conductivity would be 10% higher without four-phonon scattering, and 9% lower in the relaxation-time approximation.", "Our own correction for the longest sound waves, which phono3py's mesh samples poorly, gives 6% of the conductivity.", "At 600 K its phonons are strongly damped. Heat then also shifts their frequencies, which is left out, and can change the value by a third or more.", "A separate calculation of its harmonic spectrum, by frozen waves, found no imaginary mode at its own wavevectors."]}, "run_times": {"this_property": ["Drawing of randomly displaced supercells: 1 s on 4 vCPUs (Intel Xeon).", "r²SCAN+rVV10 single point, 52 runs: from 10 s (27 atoms, 9 k-points) to 82 s (27 atoms, 32 k-points) on 4 vCPUs, summing to 20 min.", "r²SCAN+rVV10 single point, 52 runs: from 4 s (36 atoms, 9 k-points) to 18 s (45 atoms, 24 k-points) on 16 vCPUs, summing to 6.9 min.", "r²SCAN DFPT permittivity and Born charges with their ground state (9 atoms, 100 k-points, 100-point k-mesh for the density and further k-points of its own for the field's response): 49 s on 4 vCPUs (Intel Xeon 6975P-C).", "phono3py and FourPhonon, phonon Boltzmann transport with three-phonon scattering and randomly sampled four-phonon processes, after a fit of force constants to given forces (9 atoms, 1,089 three-phonon q-points): 3.1 min on 16 vCPUs (Intel Xeon).", "Together these used 4.1 vCPU-hours."]}}